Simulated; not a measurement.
{"formula": "MgRu2O6", "space_group": "P4_2/mnm", "property": "Raman spectrum", "method": {"name": "harmonic modes at Γ, from force constants by displacements in r²SCAN", "program": "The DFT code, with our own scripts for the modes and their symmetries", "known_error": "In our tests on 11 magnets with a gap, ten of them with a U, half of 62 measured Raman lines were met within 1.2%, and nine in ten within 3.8%."}, "notes": ["Only a few kinds of bond are examined in naming a mode's motion, so it may also stretch others.", "Scattering by magnons is left out.", "The remaining notes are on the crystal's structure and ground state.", "r²SCAN can choose the wrong magnetic order, or give one to a crystal that really has none."], "caution": "The crystal's structure or ground state is in some doubt; see the notes after the results.", "structure": {"cell": {"a": 4.603, "c": 9.024}, "sites": [["Mg", "2a", 0, 0, 0], ["Ru", "4e", 0, 0, 0.3291], ["O", "4f", 0.3176, 0.3176, 0], ["O", "8j", 0.2986, 0.2986, 0.3253]], "relaxed_in": "r²SCAN", "starting_structure": "a calculated one from the Open Quantum Materials Database"}, "values": {"lines_allowed_by_symmetry": 16, "strongest_line_cm-1": null, "strongest_line_percent_of_area": null, "strongest_line_efficiency_1e-9_per_cm_per_sr": null, "total_efficiency_1e-9_per_cm_per_sr": null, "lines": [{"frequency_cm-1": 112, "symmetry": "Eg", "kinetic_energy_and_motion": "Ru 83%, O 17%"}, {"frequency_cm-1": 120, "symmetry": "B1g", "kinetic_energy_and_motion": "O 100%"}, {"frequency_cm-1": 269, "symmetry": "B2g", "kinetic_energy_and_motion": "Ru 73%, O 27%"}, {"frequency_cm-1": 270, "symmetry": "Eg", "kinetic_energy_and_motion": "Ru 88%"}, {"frequency_cm-1": 329, "symmetry": "Eg", "kinetic_energy_and_motion": "O 82%, Ru 18%"}, {"frequency_cm-1": 334, "symmetry": "B1g", "kinetic_energy_and_motion": "O 100%"}, {"frequency_cm-1": 351, "symmetry": "A1g", "kinetic_energy_and_motion": "Ru 93%"}, {"frequency_cm-1": 426, "symmetry": "Eg", "kinetic_energy_and_motion": "O 95%"}, {"frequency_cm-1": 465, "symmetry": "Eg", "kinetic_energy_and_motion": "O 95%; stretches Ru–O"}, {"frequency_cm-1": 512, "symmetry": "A1g", "kinetic_energy_and_motion": "O 96%"}, {"frequency_cm-1": 515, "symmetry": "B2g", "kinetic_energy_and_motion": "O 91%"}, {"frequency_cm-1": 591, "symmetry": "Eg", "kinetic_energy_and_motion": "O 99%; stretches Ru–O"}, {"frequency_cm-1": 645, "symmetry": "A1g", "kinetic_energy_and_motion": "O 98%; stretches Ru–O"}, {"frequency_cm-1": 673, "symmetry": "B2g", "kinetic_energy_and_motion": "O 86%; stretches Ru–O"}, {"frequency_cm-1": 678, "symmetry": "A1g", "kinetic_energy_and_motion": "O 99%; stretches Ru–O"}, {"frequency_cm-1": 770, "symmetry": "B2g", "kinetic_energy_and_motion": "O 96%; stretches Ru–O"}], "optical_modes_by_where_symmetry_allows_them": {"Raman": "4A1g + 2B1g + 4B2g + 6Eg", "infrared": "4A2u + 8Eu", "neither Raman nor infrared": "A1u + 2A2g + 5B1u + B2u"}}, "ground_state": {"method": "r²SCAN", "program": "dft", "energy_above_hull_meV_per_atom": 0, "magnetic_order": "antiferromagnetic"}, "notes_on_the_results": {"notes": ["The lines' areas aren't calculated. The DFT code gives a magnet's only in a GGA, and in PBEsol without a U this one has no gap, or almost none.", "A separate calculation of its harmonic spectrum, by frozen waves, found no imaginary mode at its own wavevectors.", "The remaining notes are on the crystal's structure and ground state.", "Without a U, the gap in r²SCAN of a compound with moments on an open d shell can be several times too narrow.", "The ground state leaves out spin–orbit coupling, which is strong on Ru, and can change or remove the moments, and with them the order and any gap."]}, "run_times": {"this_property": ["r²SCAN finite-difference Γ-point phonons with their ground state (18 atoms, 192 k-points, spin-polarised): 8.1 min on 16 vCPUs (Intel Xeon).", "PBEsol single point (18 atoms, 75 k-points, spin-polarised): 14 s on 4 vCPUs (Intel Xeon).", "Together these used 2.2 vCPU-hours."]}}